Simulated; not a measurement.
{"formula": "CuBe2", "space_group": "Fd-3m", "property": "Seebeck coefficient against doping and temperature", "of": {"carriers": "holes"}, "method": {"name": "Boltzmann equation at a constant relaxation time, on r²SCAN's bands with spin–orbit coupling", "program": "The DFT code and BoltzTraP2 26.3.1", "known_error": "In our tests on six undoped semimetals at 300 K, it had the wrong sign in four, and missed the measured coefficients by 9 to 177 μV/K. In later tests with the DFT code on ScAs and WSi₂, whose bands overlap by over 1 eV, it had the right signs, and missed their small coefficients by up to 7 μV/K. Our only test on a doped crystal whose bands overlap by over 0.1 eV in r²SCAN was Cu₃SbSe₄, which is really a semiconductor, and there it missed measured coefficients by up to 340 μV/K."}, "notes": ["Each mass is that of one parabolic band with as many holes and the same conductivity or Seebeck coefficient. Those are of the holes alone, and count the undoped crystal's own among them.", "While one sign of carrier conducts, the coefficient depends on how the relaxation time changes with energy, and not on its length. The second set of values has scattering in proportion to the density of states, which in doped crystals missed measurements by more, nearly always falling short, and sometimes had the wrong sign. Among undoped semimetals it had the measured sign in CoSi, NbP, NbAs, TaAs and ScAs, but on r²SCAN's bands not in Fe₂VAl.", "Doping only moves the Fermi level in the static crystal's bands, which is crude at 10²¹ per cm³. Phonon drag and polarons are left out, and whether the crystal can be so doped or so heated isn't calculated."], "caution": "Some of these results are doubtful; see the notes after them.", "structure": {"origin_choice": 2, "cell": {"a": 5.962}, "sites": [["Cu", "8a", 0.125, 0.125, 0.125], ["Be", "16d", 0.5, 0.5, 0.5]], "relaxed_in": "r²SCAN", "starting_structure": "a calculated one from the Materials Project"}, "values": {"net_doping_per_cm3": [1e+18, 1e+19, 1e+20, 1e+21], "seebeck_coefficient_microvolt_per_K": {"300 K": [0, 0, 0, 0], "600 K": [-1, -1, -1, 0], "900 K": [-1, -1, -1, 0]}, "seebeck_coefficient_with_scattering_by_density_of_states_microvolt_per_K": {"300 K": [-1, -1, -1, -2], "600 K": [-3, -3, -3, -4], "900 K": [-4, -4, -4, -5]}, "conductivity_over_relaxation_time_1e18_per_ohm_m_s": {"300 K": [710, 710, 710, 710], "600 K": [710, 710, 710, 710], "900 K": [710, 710, 710, 710]}, "undoped_seebeck_coefficient_microvolt_per_K": {"300 K": 0, "600 K": -1, "900 K": -1}, "undoped_seebeck_coefficient_with_scattering_by_density_of_states_microvolt_per_K": {"300 K": -1, "600 K": -3, "900 K": -4}, "undoped_conductivity_over_relaxation_time_1e18_per_ohm_m_s": {"300 K": 710, "600 K": 710, "900 K": 710}, "undoped_carriers_of_each_sign_per_cm3": {"300 K": 5e+21, "600 K": 5e+21, "900 K": 5.1e+21}, "fermi_level_below_the_valence_band_top_eV": {"300 K": [0.98, 0.98, 0.99, 1.04], "600 K": [0.98, 0.98, 0.99, 1.04], "900 K": [0.98, 0.98, 0.99, 1.04]}, "conductivity_mass_in_electron_masses": {"300 K": [0.46, 0.47, 0.47, 0.47], "600 K": [0.46, 0.46, 0.46, 0.47], "900 K": [0.46, 0.46, 0.46, 0.47]}, "seebeck_mass_in_electron_masses": {"300 K": [0.99, 0.99, 1.0, 1.1], "600 K": [0.98, 0.98, 0.99, 1.1], "900 K": [0.99, 0.99, 0.99, 1.1]}, "overlap_of_these_bands_eV": 2.35}, "ground_state": {"method": "r²SCAN", "program": "dft", "energy_above_hull_meV_per_atom": 0, "magnetic_order": "none"}, "notes_on_the_results": {"notes": ["The undoped crystal's own electrons and holes change the coefficient by 10 μV/K or more up to 10²¹ per cm³ at 300 K, up to 10²¹ at 600 K and up to 10²¹ at 900 K, and the second set's often at heavier doping and lower temperature too. Those values, of which some even have their sign reversed, hang on the overlap, and on giving electrons and holes the same relaxation time. r²SCAN can close a real gap.", "The bands have an overlap of 2.35 eV, against an overlap of 2.15 eV without spin–orbit coupling. A narrow gap or an overlap can change much with the method, and these results with it.", "Within 0.3 eV of their top, the valence bands have maxima at a point near k = (0.3, 0.3, 0) (12 valleys). Here k is in the reciprocal axes of the conventional cell. Valleys with a barrier of under 15 meV between them count as one.", "BoltzTraP2 interpolated the bands from 699 k-points that symmetry leaves distinct, and misses further points in and around the overlap by about 4 meV.", "If the real crystal has a gap, even HSE06 may leave it too narrow or closed, since the structure was relaxed without one, which can move the bonds that set it.", "The undoped values hang on the overlap, and the coefficient above all on the assumption that electrons and holes have the same relaxation time.", "No doping that was calculated gives the coefficient the carriers' own sign, so they have no power factor."]}, "run_times": {"this_property": ["r²SCAN+SOC single point with band energies (6 atoms, 1,024 k-points, bands at 35 k-points): 14 s on 4 vCPUs (Intel Xeon).", "r²SCAN+SOC single point with band energies, 3 runs (6 atoms, 1,024 k-points): from 10 s (bands at 200 k-points) to 13 s (bands at 247 k-points) on 16 vCPUs (Intel Xeon), summing to 35 s.", "BoltzTraP2, band interpolation and Boltzmann transport (6 atoms, 6 bands, 699 irreducible k-points): 40 s on 4 vCPUs (AMD EPYC).", "BoltzTraP2, band interpolation and search for valleys (6 atoms, 6 bands, 699 irreducible k-points): 35 s on 4 vCPUs (AMD EPYC).", "Together these used 15 vCPU-minutes."]}}